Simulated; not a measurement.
{"formula": "SrP2", "space_group": "P2_1/c", "property": "point defect", "of": {"defect": "N on P's site", "site": ["P", "4e", 0.2912, 0.6319, 0.9345]}, "method": {"name": "HSE06 supercell at one k-point, with the atoms held where r²SCAN left them after a search in PBEsol, and corrected for its size", "program": "VASP 6.6.1, with our DFT code for the band gap and the permittivities, and pydefect 0.10.1 for the correction", "known_error": "This sort of defect wasn't checked systematically, but donors' levels deeper than 0.1 eV were 0.3 eV from measured ones on average, and anion vacancies' 0.5 eV; it binds localised holes less deeply than our study in r²SCAN, by up to 2 eV in the widest gaps."}, "notes": ["An electron that might trap itself beside it wasn't sought. Only the nearest neighbours are listed, so longer bonds may be left out."], "caution": "Some of these results are doubtful; see the notes after them.", "structure": {"cell": {"a": 6.152, "b": 11.947, "c": 7.499, "beta": 126.8}, "sites": [["Sr", "2a", 0, 0, 0], ["Sr", "4e", 0.2907, 0.1667, 0.6869], ["P", "4e", 0.1609, 0.6932, 0.3326], ["P", "4e", 0.2912, 0.6319, 0.9345], ["P", "4e", 0.4309, 0.6017, 0.2831]], "relaxed_in": "r²SCAN", "starting_structure": "a calculated one from the Materials Project"}, "values": {"host_band_gap_eV": 1.45, "stable_charges": [1, 0, -2], "transition_levels": [{"charges": "+1/0", "above_valence_band_eV": 0.02, "below_conduction_band_eV": 1.43}, {"charges": "0/-2", "above_valence_band_eV": 1.43, "below_conduction_band_eV": 0.02}]}, "ground_state": {"method": "r²SCAN", "program": "our DFT code", "energy_above_hull_meV_per_atom": 0, "magnetic_order": "none"}, "notes_on_the_results": {"notes": ["Charges from +2 to −2 were calculated, in a supercell of 54 atoms whose images lie 9.9 Å apart. There, at one mean-value k-point, away from Γ, VASP relaxed 18 defect structures with PBEsol, and then, with r²SCAN, the best at each charge that the defect held. A relaxation stops, often at its first step in the second functional, once it is predicted to gain under 4 meV more in the first or 8 meV in the second, and that gain is counted. One that runs out of steps may have up to 50 meV left. The size correction (after Kumagai and Oba) uses a static permittivity of 13.2 to 17.2 by axis. Of three sites it is on the one that is lowest at a charge of 0, by 0.05 and 0.11 eV in PBEsol. Its other charges were started only there, and on another site its levels may differ.", "VASP then ran HSE06 on four of the defect's structures and on the perfect cell, with the atoms held. Those are the states that were stable in r²SCAN or might become so, and the hybrid hasn't tested any other charge. The valence-band top is the perfect cell's highest level, moved by r²SCAN's step from its k-point to the true top, and the gap of 1.5 eV is HSE06's by our DFT code.", "As the Fermi level rises through the gap, the defect's charge goes from +1 to 0, then −2. (+1/0) lies 0.02 eV above the valence-band top and 1.43 eV below the conduction-band bottom. (0/−2) lies 1.43 eV above the valence-band top and 0.02 eV below the conduction-band bottom. It takes more than one electron at once (negative U), and there the charge −1 lies 0.39 eV higher.", "Counting from the valence-band top, the study from r²SCAN's energies, in the same gap, has (+1/0) at 0.10 eV; (0/−2) at 1.42 eV. That study's energy at a charge of +1 isn't plain r²SCAN's, whose self-interaction tends to spread a carrier. The trapped hole's energy is taken from its orbital, as calculated in the same structure without that carrier.", "At a charge of 0, it has 2 P at 1.75 Å, where P had 2 P at 2.21 to 2.24 Å, and lies 0.5 Å off the site. At a charge of +1, with one unpaired electron and 65% of the atoms' spin on one N and one P, it has 2 P at 1.70 to 1.76 Å, where P had 2 P at 2.21 to 2.24 Å, and lies 0.3 Å off the site. At a charge of −2, it has 2 P at 1.70 to 1.84 Å, where P had 2 P at 2.21 to 2.24 Å, and lies 1.0 Å off the site, and one P atom has moved 1.0 Å towards the defect's site.", "That near the conduction-band bottom, and at so high a charge, (0/−2) may not lie in the gap at all, given the error of the correction for the cell's size.", "The level (+1/0) lies so near the valence-band top that the charge +1 may not be stable.", "The remaining notes are on the crystal's structure and ground state.", "At its size, the gap in r²SCAN is typically 20 to 40% too narrow, by our tests, and can be under half the real one."]}, "run_times": {"this_property": ["Our DFT code, r²SCAN single point (18 atoms, 20 k-points): 11 s on 4 vCPUs (AMD EPYC).", "Our DFT code, HSE06 single point with band energies (18 atoms, 40 k-points, bands at 5 k-points): 1.8 min on 32 vCPUs (AMD EPYC).", "Our DFT code, r²SCAN single point with band energies (18 atoms, 48 k-points, bands at 4 k-points): 16 s on 4 vCPUs (AMD EPYC).", "Our DFT code, r²SCAN DFPT Γ-point phonons, permittivity and Born charges with their ground state (18 atoms, 60 k-points, further k-points of its own for the field's response): 1.9 min on 16 vCPUs (AMD EPYC).", "pydefect, finite-size charge corrections, 23 runs: 2 to 3 s each on 4 vCPUs (AMD EPYC), summing to 60 s.", "Its runs, timed or not, include those on the perfect crystal, and the semilocal search for the defect's structures."]}}